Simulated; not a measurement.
{"formula": "Sr2InTeS5", "space_group": "Cmc2_1", "property": "band gap", "method": {"name": "HSE06, without phonons or spin–orbit coupling, but for the values that name the coupling", "program": "dft", "known_error": "In our tests HSE06 closed several narrow gaps, of up to 0.3 eV, and an optical one of 0.75 eV. A zero can also be false where the real crystal has a lower symmetry."}, "notes": ["The calculation keeps the crystal's symmetry, so it could miss a gap that needs orbitals or charges to order, or atoms to pair."], "structure": {"cell": {"a": 4.253, "b": 17.286, "c": 12.256}, "sites": [["Sr", "4a", 0, 0.1048, 0], ["Sr", "4a", 0, 0.1351, 0.3748], ["In", "4a", 0, 0.4385, 0.2505], ["Te", "4a", 0, 0.2206, 0.6518], ["S", "4a", 0, 0.0449, 0.6414], ["S", "4a", 0, 0.2813, 0.0424], ["S", "4a", 0, 0.3146, 0.3525], ["S", "4a", 0, 0.3593, 0.6847], ["S", "4a", 0, 0.4839, 0.9172]], "relaxed_in": "r²SCAN+rVV10", "starting_structure": "a calculated one from the Alexandria database"}, "values": {"band_gap_eV": 0.0, "band_gap_with_spin_orbit_eV": 0.0}, "ground_state": {"method": "r²SCAN+rVV10", "program": "dft", "energy_above_hull_meV_per_atom": 81, "band_gap_eV": 0.0, "band_gap_with_spin_orbit_eV": 0.0, "magnetic_order": "none"}, "notes_on_the_results": {"notes": ["When HSE06 is made self-consistent with spin–orbit coupling, there is still no gap."]}, "run_times": {"this_property": ["HSE06 single point with band energies (18 atoms, 60 k-points, bands at 7 k-points): 36 s on 32 vCPUs (AMD EPYC).", "r²SCAN+SOC single point with band energies (18 atoms, 81 k-points, with a search for the band edges over many further k-points): 44 s on 16 vCPUs (AMD EPYC).", "HSE06+SOC single point with band energies (18 atoms, 60 k-points, bands at 4 k-points): 8.4 min on 16 vCPUs (AMD EPYC).", "r²SCAN single point (18 atoms, 24 k-points): 25 s on 4 vCPUs (Intel Xeon).", "r²SCAN single point (18 atoms, 192 k-points): 20 s on 16 vCPUs (AMD EPYC).", "r²SCAN single point with band energies (18 atoms, 120 k-points, bands at 118 k-points): 30 s on 16 vCPUs (AMD EPYC).", "Together these used 3.0 vCPU-hours."]}}